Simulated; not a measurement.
{"material": "amorphous SiO₂/largely crystalline HfO₂ with an oxide layer of 75% Sr and 25% Tc", "family": "dipole layers between amorphous silica and largely crystalline hafnia", "design": {"dopant": "Tc", "codopant": "Sr", "share": 75}, "added_cations_1e14_per_cm2": {"Sr": 5.44, "Tc": 1.81}, "method": "Learned potentials made this structure. NEP89 quenched the two films, and PET-MAD relaxed them, and then, with every mass set to 25 u, melted the middle of the stack at 5000 K, held it at 3200 K for 4.5 ps, cooled it to 1400 K in 9 ps and then to 100 K, and relaxed it. r²SCAN at 500 eV (PAW, Γ point, dipole correction) then relaxed it for up to 12 steps, towards 0.12 eV/Å. Atoms tagged 0 stayed where the potentials put them, and those tagged 2 moved as one body. The undoped stacks' and crystalline oxides' values were calculated beforehand in the DFT code, with the same PAW files. A threshold shift is the vacuum step of a blank, which is the same stack with a layer of HfO₂, less this stack's. In trials with Tc alone, no chain of bonds joined the silica to the hafnia in 8 of 11 cells. The shift of such a cell is that of two separate faces with the oxide between them, and not of a bonded gate stack.", "check_against_measurements": "This method missed its check: for six elements, differences between mean shifts were 0.32 V off, where 0.25 was allowed and predicting no change gives 0.44. That supports a large change's direction, and not its size. The other quantities are unchecked. Measured with Sr alone, in other stacks: the most negative of five caps of unknown dose (Kirsch et al., Applied Physics Letters, 2008), whose shifts were 0.25 to 0.6 V in size (Sivasubramani et al., VLSI Symposium 2007). No measured shift was compared for Tc.", "limits": "There is no silicon channel, gate metal or fixed charge, and the layer was put at the interface by hand. The potentials have no explicit long-range electrostatics. PET-MAD's energies favour large dipoles more than r²SCAN's do, so it probably exaggerates differences between layers. The slab's free faces can set its gap. The melt's height is fixed by an assumed volume for each oxide, which the added thickness mostly repeats.", "note": "This is one small glass. Its step scatters from glass to glass by 0.6 to 1.2 V, depending on the layer, so only the mean of many is a prediction. A state's shares are as the DFT code divides it among the atoms, and another division would give other shares.", "zero_of_the_shifts": "The blank only adds HfO₂ to HfO₂, which should shift nothing, yet its vacuum step lies 0.26 ± 0.05 V from that of the stack with no layer, for an unknown cause. So the zero of these shifts is unsure by about that much, and those from the blank were mostly more negative than the measured ones.", "threshold_shift_of_all_cells_V": {"mean": -0.883, "standard_error": 0.09, "cells": 110, "mean_from_the_stack_with_no_layer": -0.602}, "r2SCAN": {"vacuum_step_hafnia_less_silica_eV": -1.672, "slab_gap_eV": 0.684, "highest_filled_state_shares": {"O": 0.95, "Si": 0.02, "Hf": 0.01, "Tc": 0.0, "Sr": 0.02}, "lowest_empty_state_shares": {"O": 0.48, "Si": 0.01, "Hf": 0.02, "Tc": 0.49, "Sr": 0.0}, "threshold_shift_V": 0.704, "largest_force_left_eV_per_angstrom": 0.06, "dopants": {"Sr": {"effective_coordination_number": 5.03, "oxygen_bond_angstrom": 2.556, "share_of_its_oxygens_on_Si": 0.58, "share_of_its_oxygens_on_Hf": 0.38}, "Tc": {"effective_coordination_number": 4.17, "oxygen_bond_angstrom": 1.745, "share_of_its_oxygens_on_Si": 0.11, "share_of_its_oxygens_on_Hf": 0.56}}, "Si_O_Si_bridges": 42, "oxygens_on_one_Si": 12, "O_O_bonds": 0}, "structure_from_the_learned_potentials": {"cell_angstrom": [10.5, 10.5, 30.0], "elements": "O O O Si O O Si O O Si Si Si O O Si Si O Si O Si O Si Si Si O O Si O Si O O O Si Si O O Si O O Si O O Si O O O O O O O O O O Si O Si Si O O Si O O O O O O O O Si O O O O Hf Hf O O O O O O O O Hf Hf O O Hf O O O Hf O O O O Hf Hf O O O O Hf O Hf O O O Hf O Hf Hf O O O O O Hf Hf Hf O O O Hf Hf O O Hf O Hf O O O Hf O Hf O O O O Hf O Hf O O O Tc Sr O O O O O Sr Tc Sr O Sr O O Sr O O O Sr", "tags": "011011110011110001000010000011011101011110111101000011001110011110001010212112212221211212111111112222111222212212111221122122111222221121122211111111111111111111111", "positions_angstrom": [[9.99, 1.163, 5.303], [7.011, 0.902, 10.978], [4.681, 10.068, 15.472], [6.334, 0.602, 7.093], [0.089, 8.513, 9.232], [1.259, 3.912, 13.046], [10.083, 3.877, 13.131], [1.797, 6.414, 12.659], [8.33, 4.993, 7.796], [7.31, 4.896, 9.06], [0.003, 1.475, 9.108], [4.414, 8.79, 9.81], [0.884, 9.706, 11.39], [0.118, 2.726, 10.152], [10.016, 8.405, 7.684], [2.273, 7.023, 6.913], [2.165, 5.665, 6.015], [6.874, 7.554, 10.796], [5.89, 4.426, 8.379], [10.462, 2.546, 6.092], [2.137, 4.033, 8.084], [7.879, 7.685, 5.87], [2.304, 4.896, 12.277], [8.198, 4.75, 6.179], [9.816, 9.944, 7.183], [5.176, 10.099, 6.541], [4.969, 8.501, 6.763], [7.59, 0.715, 6.075], [4.487, 2.991, 13.161], [7.12, 6.339, 9.723], [8.616, 7.689, 7.307], [4.68, 2.0, 11.807], [9.832, 4.148, 10.225], [1.308, 9.522, 9.888], [2.608, 6.528, 8.438], [7.573, 7.146, 12.153], [9.007, 10.452, 5.858], [8.226, 3.906, 9.96], [2.341, 4.926, 10.637], [7.753, 10.498, 9.87], [1.688, 6.76, 15.324], [3.49, 7.952, 6.319], [6.033, 9.915, 14.548], [3.35, 8.138, 13.887], [9.213, 0.626, 9.607], [5.753, 10.358, 12.994], [8.546, 9.016, 5.106], [9.844, 4.766, 11.711], [6.987, 0.029, 8.458], [0.841, 7.789, 6.962], [8.214, 6.169, 5.336], [1.482, 3.083, 5.732], [6.218, 8.266, 14.697], [5.513, 0.642, 11.587], [6.249, 7.796, 6.025], [5.566, 3.624, 6.98], [1.833, 5.222, 9.147], [7.741, 8.909, 10.299], [1.273, 0.464, 9.111], [2.477, 4.132, 6.5], [10.492, 2.224, 7.675], [5.954, 3.447, 13.624], [4.776, 10.269, 10.401], [2.785, 8.829, 9.711], [3.778, 4.432, 12.688], [5.664, 2.043, 7.293], [4.088, 3.887, 6.352], [4.992, 8.235, 8.352], [1.866, 7.567, 13.828], [6.736, 4.058, 5.932], [0.173, 5.26, 9.313], [9.41, 3.754, 5.749], [3.733, 0.356, 22.88], [9.045, 0.196, 20.658], [2.32, 5.612, 23.365], [9.179, 4.647, 14.193], [10.179, 8.894, 20.585], [8.941, 2.114, 24.844], [8.943, 9.11, 24.846], [2.605, 5.868, 21.25], [1.205, 0.363, 23.08], [6.456, 3.864, 23.08], [0.883, 9.114, 24.892], [4.392, 7.903, 15.571], [10.237, 0.362, 24.472], [1.744, 3.438, 20.403], [7.648, 5.681, 21.328], [2.321, 9.112, 23.365], [8.401, 7.013, 18.771], [8.942, 5.614, 24.847], [10.197, 8.512, 16.256], [10.403, 3.753, 21.01], [7.401, 1.984, 21.243], [7.413, 0.234, 19.316], [0.925, 7.877, 18.554], [9.863, 0.511, 18.422], [3.604, 4.117, 20.192], [6.847, 3.937, 20.575], [8.984, 7.357, 22.887], [3.691, 9.11, 24.838], [8.985, 0.358, 22.889], [0.882, 2.114, 24.893], [4.407, 7.229, 20.998], [5.172, 5.393, 20.774], [8.592, 5.187, 17.96], [6.457, 0.365, 23.079], [3.731, 3.86, 22.882], [1.203, 3.862, 23.077], [4.984, 7.362, 24.467], [10.16, 1.809, 20.978], [7.573, 9.114, 23.372], [2.319, 2.114, 23.364], [5.133, 9.026, 20.349], [6.13, 2.113, 24.893], [0.114, 0.954, 15.772], [4.78, 5.971, 15.663], [9.431, 3.072, 17.133], [4.984, 0.362, 24.465], [10.237, 3.862, 24.471], [4.01, 9.013, 18.49], [3.861, 4.376, 18.303], [1.206, 7.362, 23.079], [6.458, 7.364, 23.082], [5.474, 4.721, 17.075], [4.984, 3.862, 24.466], [6.131, 5.612, 24.894], [10.405, 6.063, 20.813], [8.753, 7.34, 20.73], [5.758, 2.996, 16.408], [7.571, 2.114, 23.372], [3.689, 2.111, 24.835], [3.691, 5.614, 24.836], [0.884, 5.612, 24.891], [10.236, 7.362, 24.471], [4.508, 0.46, 18.721], [1.381, 7.48, 20.491], [3.733, 7.358, 22.88], [5.082, 2.67, 20.399], [7.746, 9.092, 21.31], [8.982, 3.861, 22.889], [7.572, 5.613, 23.374], [6.131, 9.115, 24.893], [5.756, 0.608, 20.281], [3.276, 7.328, 19.377], [0.655, 8.564, 13.704], [0.028, 5.954, 17.168], [10.484, 1.69, 17.3], [1.208, 0.822, 13.187], [9.765, 2.301, 13.171], [5.252, 7.809, 10.82], [5.399, 8.221, 17.484], [7.426, 5.388, 16.44], [3.461, 2.174, 14.108], [7.653, 9.131, 17.217], [0.878, 7.468, 16.824], [9.965, 7.63, 11.803], [6.74, 4.553, 18.718], [6.873, 5.781, 13.992], [7.281, 0.13, 15.264], [8.931, 3.981, 19.697], [3.89, 1.655, 16.402], [2.493, 8.858, 21.315], [2.694, 8.456, 16.91], [1.554, 2.162, 17.735], [7.766, 2.493, 14.813]]}, "structure_after_r2SCAN": {"cell_angstrom": [10.5, 10.5, 30.0], "elements": "O O O Si O O Si O O Si Si Si O O Si Si O Si O Si O Si Si Si O O Si O Si O O O Si Si O O Si O O Si O O Si O O O O O O O O O O Si O Si Si O O Si O O O O O O O O Si O O O O Hf Hf O O O O O O O O Hf Hf O O Hf O O O Hf O O O O Hf Hf O O O O Hf O Hf O O O Hf O Hf Hf O O O O O Hf Hf Hf O O O Hf Hf O O Hf O Hf O O O Hf O Hf O O O O Hf O Hf O O O Tc Sr O O O O O Sr Tc Sr O Sr O O Sr O O O Sr", "tags": "011011110011110001000010000011011101011110111101000011001110011110001010212112212221211212111111112222111222212212111221122122111222221121122211111111111111111111111", "positions_angstrom": [[9.99, 1.163, 5.303], [7.061, 0.861, 10.998], [4.875, 9.916, 15.524], [6.334, 0.602, 7.093], [0.1, 8.516, 9.235], [1.394, 3.789, 12.988], [10.227, 3.763, 13.152], [1.9, 6.307, 12.695], [8.33, 4.993, 7.796], [7.31, 4.896, 9.06], [0.016, 1.464, 9.1], [4.44, 8.766, 9.822], [0.913, 9.681, 11.403], [0.129, 2.706, 10.152], [10.016, 8.405, 7.684], [2.273, 7.023, 6.913], [2.165, 5.665, 6.015], [6.911, 7.533, 10.799], [5.89, 4.426, 8.379], [10.462, 2.546, 6.092], [2.137, 4.033, 8.084], [7.879, 7.685, 5.87], [2.433, 4.809, 12.262], [8.198, 4.75, 6.179], [9.816, 9.944, 7.183], [5.176, 10.099, 6.541], [4.969, 8.501, 6.763], [7.59, 0.715, 6.075], [4.627, 2.939, 13.223], [7.125, 6.34, 9.709], [8.616, 7.689, 7.307], [4.749, 1.919, 11.893], [9.851, 4.128, 10.26], [1.326, 9.512, 9.892], [2.608, 6.528, 8.438], [7.644, 7.109, 12.139], [9.007, 10.452, 5.858], [8.243, 3.933, 9.98], [2.449, 4.89, 10.625], [7.774, 10.474, 9.855], [1.781, 6.648, 15.364], [3.49, 7.952, 6.319], [6.206, 9.79, 14.558], [3.501, 7.965, 13.957], [9.228, 0.609, 9.587], [5.862, 10.267, 13.025], [8.546, 9.016, 5.106], [9.884, 4.671, 11.775], [6.987, 0.029, 8.458], [0.841, 7.789, 6.962], [8.214, 6.169, 5.336], [1.482, 3.083, 5.732], [6.408, 8.141, 14.674], [5.585, 0.574, 11.632], [6.249, 7.796, 6.025], [5.566, 3.624, 6.98], [1.866, 5.214, 9.16], [7.762, 8.889, 10.287], [1.29, 0.456, 9.119], [2.477, 4.132, 6.5], [10.492, 2.224, 7.675], [6.113, 3.375, 13.65], [4.811, 10.23, 10.453], [2.809, 8.824, 9.729], [3.905, 4.356, 12.698], [5.664, 2.043, 7.293], [4.088, 3.887, 6.352], [4.992, 8.235, 8.352], [2.0, 7.447, 13.868], [6.736, 4.058, 5.932], [0.215, 5.265, 9.396], [9.41, 3.754, 5.749], [4.059, 0.165, 22.977], [9.342, 0.042, 20.754], [2.646, 5.421, 23.462], [9.388, 4.516, 14.281], [10.487, 8.725, 20.704], [9.267, 1.923, 24.941], [9.269, 8.919, 24.942], [2.919, 5.701, 21.332], [1.531, 0.172, 23.176], [6.782, 3.673, 23.177], [1.209, 8.922, 24.988], [4.624, 7.732, 15.584], [10.563, 0.171, 24.568], [2.055, 3.272, 20.47], [7.973, 5.492, 21.419], [2.647, 8.921, 23.462], [8.686, 6.862, 18.877], [9.268, 5.423, 24.944], [10.421, 8.268, 16.367], [10.721, 3.574, 21.101], [7.721, 1.773, 21.319], [7.724, 0.039, 19.362], [1.214, 7.899, 18.634], [10.19, 0.424, 18.532], [3.922, 3.944, 20.268], [7.16, 3.754, 20.658], [9.31, 7.166, 22.984], [4.017, 8.919, 24.935], [9.311, 0.167, 22.985], [1.208, 1.922, 24.989], [4.674, 7.06, 21.074], [5.481, 5.228, 20.853], [8.861, 5.042, 18.072], [6.783, 0.174, 23.176], [4.057, 3.669, 22.978], [1.529, 3.671, 23.174], [5.31, 7.171, 24.563], [10.479, 1.636, 21.109], [7.898, 8.923, 23.469], [2.645, 1.923, 23.461], [5.426, 8.84, 20.38], [6.456, 1.922, 24.99], [0.252, 0.777, 15.826], [5.041, 5.816, 15.716], [9.674, 2.932, 17.204], [5.31, 0.171, 24.562], [10.563, 3.671, 24.568], [4.296, 8.827, 18.53], [4.182, 4.204, 18.38], [1.532, 7.171, 23.175], [6.784, 7.173, 23.178], [5.785, 4.589, 17.138], [5.31, 3.671, 24.562], [6.457, 5.421, 24.99], [10.717, 5.907, 20.865], [9.054, 7.173, 20.828], [6.066, 2.873, 16.464], [7.897, 1.923, 23.468], [4.015, 1.92, 24.932], [4.017, 5.423, 24.933], [1.21, 5.42, 24.988], [10.562, 7.171, 24.567], [4.812, 0.273, 18.762], [1.677, 7.328, 20.551], [4.059, 7.167, 22.977], [5.391, 2.486, 20.47], [8.044, 8.926, 21.402], [9.308, 3.67, 22.985], [7.898, 5.422, 23.47], [6.457, 8.924, 24.989], [6.063, 0.41, 20.313], [3.554, 7.15, 19.429], [0.813, 8.476, 13.745], [0.407, 5.745, 17.425], [10.736, 1.559, 17.338], [1.358, 0.745, 13.217], [9.912, 2.187, 13.194], [5.285, 7.784, 10.831], [5.665, 8.046, 17.499], [7.713, 5.325, 16.55], [3.643, 2.149, 14.231], [7.909, 8.962, 17.212], [1.144, 7.272, 16.964], [10.042, 7.62, 11.816], [7.038, 4.378, 18.801], [7.123, 5.66, 14.002], [7.474, -0.012, 15.253], [9.239, 3.794, 19.788], [4.163, 1.551, 16.472], [2.838, 8.639, 21.41], [2.961, 8.22, 16.953], [1.828, 2.033, 17.68], [7.952, 2.345, 14.812]]}, "run_times": ["melt and quench of 2 cells with the learned potential PET-MAD, 64 runs (165 atoms): 2,570 to 5,866 s each on 4 vCPUs (AMD EPYC, Intel Xeon).", "r²SCAN relaxation, 127 runs (165 atoms): 171 to 1,228 s each on 16 vCPUs (AMD EPYC, Intel Xeon).", "HSE06 single point, 4 runs (165 atoms): 699 to 2,235 s each on 16 vCPUs (AMD EPYC, Intel Xeon)."]}